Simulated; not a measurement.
{"formula": "YNbO4", "space_group": "P2/c", "property": "band gap under pressure", "method": {"name": "r²SCAN, from cells of slightly less and more volume with the shape and atoms relaxed, at 0 K", "program": "dft", "known_error": "In our tests of r²SCAN on nine mostly stiff crystals without moments, the gap's dE/d ln V was on average 1.0 eV from the measured one and its dE/dP 7 meV per GPa, though a soft crystal's error per GPa can be many times that."}, "notes": ["The remaining notes are on the crystal's structure and ground state.", "In a wide-gap oxide of Ti, V, Nb, Ta, Mo or W, the gap in r²SCAN is typically 0 to 15% below the measured edge of absorption, by our tests."], "caution": "Some of these results are doubtful; see the notes after them.", "values": {"gap_slope_with_pressure_meV_per_GPa": 5.7, "gap_slope_with_log_volume_eV": -0.9, "least_direct_gap_slope_with_log_volume_eV": -1.17, "hydrostatic_bulk_modulus_GPa": 158}, "structure": {"cell": {"a": 5.106, "b": 5.43, "c": 5.313, "beta": 95.66}, "sites": [["Y", "2e", 0, 0.2408, 0.25], ["Nb", "2f", 0.5, 0.7039, 0.25], ["O", "4g", 0.2533, 0.0792, 0.5948], ["O", "4g", 0.2639, 0.4401, 0.9802]], "relaxed_in": "r²SCAN", "starting_structure": "a calculated one from the Alexandria database"}, "ground_state": {"method": "r²SCAN", "program": "dft", "energy_above_hull_meV_per_atom": 0, "band_gap_eV": 3.88, "magnetic_order": "none"}, "notes_on_the_results": {"notes": ["With 2% less and more volume (steps of 0.02 in ln V), and the shape and atoms relaxed, the pressure changes by +3.32 and −3.02 GPa, which is a bulk modulus of 158 GPa. Each 1% of volume changes a by 0.25%, b by 0.50% and c by 0.26%, and the angles too.", "The r²SCAN gap changes by +21 meV when squeezed and by −15 meV when stretched, so dE/d ln V is −0.90 eV and dE/dP is 5.7 meV per GPa.", "The least direct gap changes by +25 meV when squeezed and by −22 meV when stretched, so its dE/d ln V is −1.17 eV and its dE/dP is 7.4 meV per GPa.", "A slope of under 1 eV in the volume is within the method's error, so even its sign is unsure."]}, "run_times": {"this_property": ["r²SCAN relaxation in a fixed cell, 9 runs (12 atoms, 280 k-points): from 10 s (3 steps) to 21 s (6 steps) on 16 vCPUs, summing to 2.1 min.", "r²SCAN single point with band energies, 3 runs (12 atoms, 72 k-points, bands at 82 k-points): 12 to 14 s each on 4 vCPUs (AMD EPYC), summing to 40 s.", "Together these used 36 vCPU-minutes."]}}